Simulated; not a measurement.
{"molecule": "GeH3(SiH3)", "what": "The cross section and rate for the ionisation of (silyl)germane by electrons, with its polarisability, in the gas", "formula": "H6GeSi", "ligands": {"SiH3": "silyl"}, "about": "Each species is calculated as one molecule in vacuum, in its lowest form found. Molecules are chosen to fill series, and some have never been made.", "series": ["The ions of MH3(SiH3), in the gas", "The ions of GeH3X, in the gas", "The ions of GeHₙ(SiH3), in the gas", "The ions of GeH₄₋ₙ(SiH3)ₙ, in the gas"], "method": {"structure": "The lowest form found of the neutral, a singlet, from starts that the learned potential OrbMol-v2 proposed. It was relaxed in ωB97X-D3(BJ), in PySCF.", "cross_section": "The binary-encounter-Bethe (BEB) model of Kim and Rudd (Phys. Rev. A 50, 3954), a formula with no fitted constant, on the binding and kinetic energies of Hartree–Fock orbitals from PySCF 2.15.1. Those are in def2-TZVP. The level with the largest share (96%) of the orbital that ωB97X-D3(BJ)'s ion lacks is moved to ωB97M-V's vertical ionisation energy, as is any that lies above that, and the others keep Hartree–Fock's energies, which are often too deep. The rates depend strongly on those levels, so they're rougher than the peak. It's the total over all the ions that a collision gives, but leaves out excitation followed by autoionisation. Orbitals of like energies are listed together. Atoms beyond Ne have that basis uncontracted, and SBKJC core potentials, after Huo and Kim (Chem. Phys. Lett. 319, 576). Ionisation from those cores is left out.", "on_G₀W₀'s_levels": "The same sum, on ωB97X-D3(BJ)'s orbitals in that basis, with their binding energies from PySCF's G₀W₀ (density-fitted, by analytic continuation), and with no level moved. Each estimates a band of the photoelectron spectrum, without spin–orbit coupling, though beyond about 20 eV a real band often breaks up into satellites. Levels that DFT puts deeper than 40 eV only keep DFT's energies, and are marked so. A level's make-up is Löwdin's, in the free atoms' orbitals.", "dipole_and_polarisability": "ωB97M-V without its VV10 term, in PySCF, with all electrons in x2c-TZVPPall and diffuse functions. The polarisability is the electronic part alone, from the dipole in small static fields."}, "checks_against_measurements": ["On 13 measured peak cross sections of main-group molecules (etchants, CO2 and halides of Si, Ga, Ge and Sn), BEB on Hartree–Fock's levels is off by a mean of 1.54 Å² (20.6%), and it misses the limits that were set beforehand (20% in values, 50% in their differences, and 85% of those with the right sign). Its mean signed error is -9.8%, and its largest is 3.71 Å². Its differences between related molecules are 38% off, and 10 of the 11 that are clearly not zero have the right sign. On those 13, BEB on G₀W₀'s levels is off by 22.7%, and misses the limits too. On 7 more (alcohols, oxides of nitrogen and C2H2), which are too few to judge, the two are off by 12.5% and 20.6%, or 16.1% and 19.5% with a rough value for SiMe4.", "The rates, and the cross sections away from the peak, aren't checked.", "On 240 measured photoelectron bands up to 20 eV, of 50 small closed-shell molecules with no metal (matched in order), G₀W₀ is off by a mean of 0.24 eV (1.6%) and at most 1.0 eV, which passes the limit of 3% that was set beforehand. On 58 measured first bands of closed shells, many with heavy atoms, G₀W₀ is off by a mean of 0.15 eV (1.3%) and at most 0.5 eV, which passes the limit of 3% that was set beforehand. Radicals' aren't checked.", "On 16 measured polarisabilities (of hydrides, halides, three metallocenes and OsO4), ωB97M-V is off by a mean of 0.31 Å³ (3.6%), which passes the limit of 6% that was set beforehand, as do its trends. It had no case like this one, so this counts as unchecked."], "vertical_ionisation_energy_eV": {"ωB97M-V": 10.47, "PBE0-D3(BJ)": 10.36, "r²SCAN-D4": 10.32, "B2GP-PLYP-D3(BJ)": 10.43, "CCSD(T)": 10.53}, "Hartree–Fock_orbitals_[binding_eV,kinetic_eV,electrons]": [[10.9, 13.4, 2, "moved to the ionisation energy"], [12.6, 14.4, 4], [13.5, 13.6, 4], [18.7, 10.0, 2], [21.0, 7.5, 2]], "BEB_cross_section_Å²": {"12 eV": 0.28, "15 eV": 1.58, "20 eV": 4.01, "30 eV": 7.17, "50 eV": 9.01, "70 eV": 9.0, "100 eV": 8.3, "200 eV": 6.07, "500 eV": 3.33, "1000 eV": 1.97}, "its_peak": {"eV": 58, "Å²": 9.1}, "BEB_rate_coefficient_for_Maxwellian_electrons_m³_per_s": {"kT = 2 eV": {"value": 2.2e-16, "with_the_methods'_highest_and_lowest_ionisation_energies": [2.1e-16, 2.3e-16]}, "kT = 3 eV": {"value": 2e-15, "with_the_methods'_highest_and_lowest_ionisation_energies": [2e-15, 2.1e-15]}, "kT = 5 eV": {"value": 1.4e-14, "with_the_methods'_highest_and_lowest_ionisation_energies": [1.4e-14, 1.4e-14]}, "kT = 10 eV": {"value": 7.1e-14, "with_the_methods'_highest_and_lowest_ionisation_energies": [7e-14, 7.2e-14]}}, "on_G₀W₀'s_levels": {"G₀W₀_levels_[binding_eV,kinetic_eV,electrons,make-up]": [[10.6, 13.3, 2, "38% Ge 4p, 34% Si 3p"], [12.2, 14.7, 4, "62% H 1s, 27% Ge 4p"], [13.0, 13.4, 4, "53% H 1s, 30% Si 3p"], [17.4, 10.0, 2, "46% H 1s, 26% Si 3s"], [19.1, 7.5, 2, "38% Ge 4s, 33% H 1s"]], "BEB_cross_section_Å²": {"12 eV": 0.236, "15 eV": 1.82, "20 eV": 4.45, "30 eV": 7.79, "50 eV": 9.63, "70 eV": 9.56, "100 eV": 8.77, "200 eV": 6.37, "500 eV": 3.49, "1000 eV": 2.05}, "its_peak": {"eV": 57, "Å²": 9.7}, "BEB_rate_coefficient_for_Maxwellian_electrons_m³_per_s": {"kT = 2 eV": 2.4e-16, "kT = 3 eV": 2.2e-15, "kT = 5 eV": 1.5e-14, "kT = 10 eV": 7.7e-14}, "agreement": "Its first level, at 10.64 eV, is 2% above ωB97M-V's vertical ionisation energy. Its peak is 7% above that on Hartree–Fock's levels, and its rate at kT = 3 eV is 11% above theirs."}, "in_ωB97M-V": {"dipole_moment_D": 0.13, "mean_polarisability_Å³": 9.74}, "atoms_in_ωB97X-D3(BJ)_Å": "Ge 0.000 0.000 0.000; H 0.779 -1.318 -0.105; H -0.684 0.265 -1.348; H 1.001 1.133 0.264; Si -1.601 -0.117 1.737; H -2.348 1.162 1.828; H -0.928 -0.373 3.034; H -2.562 -1.216 1.470", "run_times": ["ωB97X-D3(BJ) relaxations of a neutral species, with its vibrations, and its single points in four functionals and with spin–orbit coupling, and its ions at that structure, its Hartree–Fock orbitals and its dipole in small fields, in PySCF (8 atoms): 168 s on 4 vCPUs (AMD EPYC).", "ωB97X-D3(BJ) single points of a neutral and its cation, with the neutral's Hartree–Fock orbitals and G0W0 levels, in PySCF (8 atoms): 38 s on 4 vCPUs (Intel Xeon)."]}